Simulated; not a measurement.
{"step": "SiH2Cl2* → SiH2Cl* + Cl*", "covered_by": "Ni*, 24 in the cell, or 22.9 a nm²", "face": "δ-Ni₂Si(100)", "about": "Part of a network of reactions for the thermal atomic layer deposition of Ni2Si on itself. The slab was cut from the crystal at rev-vdW-DF2's lattice (a = 5.016, b = 3.715, c = 7.040 Å), and is 6.9 Å thick, with its lowest 44% of atoms held and Ni outermost. In rev-vdW-DF2 it had the lowest surface energy, by only 1 to 3%, of 57 endings of 9 low-index faces that aren't polar, each in its smallest cell, at chemical potentials midway between those of the film's equilibria with its two neighbouring solids. In rev-vdW-DF2's tests of this slab with Cl, CO and an adatom, a finer k-mesh than the energies' moved an energy of adsorption by up to 0.007 eV (0.5%), a wider cell (where the site was the same) by 0.009 eV (0.7%), and more held layers by 0.07 eV (5.0%), where the percentages are of those energies' mean size. The film is taken to be this form of the crystal, though it may grow in another, or be amorphous.", "method": "Plane-wave PAW DFT in our DFT code. rev-vdW-DF2 made the structures and vibrations, from starts that learned potentials proposed, and r²SCAN+rVV10, optB88-vdW and RPBE are single points on those structures. optB88-vdW is close kin to rev-vdW-DF2, so their agreement shows little. RPBE has no dispersion, so it binds large fragments too weakly, to the slab and to each other. A star marks what is adsorbed. Energies are electronic, with no zero-point energy unless they say so. PET-MAD ran with D3 dispersion. The slab is Ni48Si24, with its lowest 32 atoms held, in a cell of 1.05 nm² by 27.5 Å, with a dipole correction. Its k-mesh is 2×2 shifted for structures and 3×3 for energies, which are extrapolated from a Gaussian smearing of 0.2 eV. Each energy had a search for lower electronic states. rev-vdW-DF2's also tested for a magnet, and the other methods have spin only where it found one. In a bond or a structure the slab's atoms are marked (s) and the layer's (l), and z is from the slab's highest atom under the layer alone. Atoms count as bonded within 1.22 times the sum of their covalent radii plus 0.1 Å, and hollows of different stacking aren't told apart. Wavenumbers are with the slab held still, so by the reduced mass the stretch of a bond to one of its atoms is too low, by up to about half where that atom is much the lighter. The layer is held still too, so the stretch of a heavy atom's bond to one of its light atoms can be several times too low. The layer serves as the surface. Its atoms stay near their places in the lowest arrangement found in which all touch the slab, and none of the slab's moves by over about 1.8 Å. Each energy is taken against that layer alone. Whatever the equation names is added to the whole layer. Whether such a layer would form, or last at a process's temperature, isn't tested here. Each reactant and product is at its lowest found, in a cell of its own with the whole layer. But SiH2Cl2* was sought by landing the free molecule, so a lower form may lie behind a barrier. A path may pass through such a form, and the values still count from the given one.", "the_layer_alone_in_rev-vdW-DF2": {"copies_by_their_bonds": {"Ni to 1 Ni": 8, "Ni to 3 Ni and 2 Si": 4, "Ni to 3 Ni": 4, "Ni to 1 Ni and 1 Si": 4, "Ni to 4 Ni and 1 Si": 4}, "contacts_of_bonding_length_between_copies": {"Ni–Ni": 72}}, "search": "The learned potential PET-MAD began 18 scans and 40 guesses with the bonds half made, and refined the lowest. DFT tried 1 of its lowest paths, and a lower one may exist. Moves between sites are taken to be faster than the step.", "known_errors": ["Against 15 barriers of small molecules on Ru, Rh, Ir and NiAl, derived from measurements (three are those of functionals that match molecular beams, one of them RPBE), the mean absolute error was 0.41 eV (46% of the mean size) in rev-vdW-DF2, 0.50 (55%) in r²SCAN+rVV10, 0.35 (39%) in optB88-vdW and 0.16 (18%) in RPBE. On average rev-vdW-DF2 put the 7 from the gas 0.56 eV (77%) too low, the 5 splittings on the surface 0.29 eV (31%) too low and the 3 recombinations 0.28 eV (22%) too high. In rev-vdW-DF2, 29 differences between them of over 0.2 eV (0.87 on average) were 58% off, and 86% had the right sign. So rev-vdW-DF2 missed our pass mark (0.2 eV and 25%, with differences under 50% off and 85% right in sign). RPBE met it. Trends between faces are barely tested. No measured case had a halogen, a precursor or a large ligand, or was on Mo or a silicide.", "That check is of clean faces. Among spectators only two values were checked, water's binding among O on Ru and CO's barrier to burning among O on Rh (with 0.44 of a layer, against the measured 0.5), and the mean absolute error was 0.18 eV (20% of the mean size) in rev-vdW-DF2, 0.33 (37%) in r²SCAN+rVV10, 0.18 (21%) in optB88-vdW and 0.27 (30%) in RPBE. These are too few for a pass.", "A lower arrangement may exist. A fragment that is no step's reactant has seldom had such a start.", "Of 161 random states and tops on covered faces, a search twice as long from another seed found one lower by over 0.1 eV for 29 (18%), by 1.12 eV at most, and only a higher one for 25. It found one for 1 of the 2 that had none.", "In 14 random cases with no spin in the narrower cells, VASP's r²SCAN+rVV10 gave the saddles' heights over their two ends within 0.008 eV of this program's on average (1.0% of their mean size), and 0.04 eV at worst."], "outcome": "On the lowest proposed path DFT couldn't converge this step's saddle, so the barrier is only an estimate, which may be too high or too low. The top is no stationary point: DFT relaxed it with its reacting coordinates held where PET-MAD's path was highest, and with springs on any other bond within the adsorbate that was about to part. ", "top_above_the_reactants_eV": {"clean": {"rev-vdW-DF2": 0.57, "r²SCAN+rVV10": 0.66, "optB88-vdW": 0.6, "RPBE": 0.69}}, "top_above_the_free_molecule_eV": {"clean": {"rev-vdW-DF2": -1.28, "r²SCAN+rVV10": -1.49, "optB88-vdW": -1.13, "RPBE": -0.33}}, "top_above_the_products_eV": {"clean": {"rev-vdW-DF2": 1.12, "r²SCAN+rVV10": 1.32, "optB88-vdW": 1.05, "RPBE": 1.06}}, "reaction_energy_eV": {"covered": {"rev-vdW-DF2": -2.18, "r²SCAN+rVV10": -2.38, "optB88-vdW": -2.01, "RPBE": -2.09, "range": "0.37 eV, 17% of their mean size (0.37 eV without RPBE)", "signs": "agree"}, "clean": {"rev-vdW-DF2": -0.55, "r²SCAN+rVV10": -0.66, "optB88-vdW": -0.45, "RPBE": -0.37}}, "in_rev-vdW-DF2": {"apart": {"SiH2Cl2*": "Cl to 1 Ni (×2)", "Cl*": "Cl to 2 Ni", "SiH2Cl*": "Si to 5 Ni; H to 1 Ni (×2); Cl to 1 Ni"}, "at_the_top": {"bonds_to_the_slab_Å": {"Cl1–Ni(l)": [2.35], "Cl5–Ni(l)": [2.32]}, "own_bonds_Å": {"Cl1–Si2": 2.08, "Si2–H3": 1.49, "Si2–H4": 1.49, "Si2–Cl5": 2.09}, "bader_charge_e": 0.01, "bader_charges_e": {"Cl1": -0.72, "Si2": 2.67, "H3": -0.61, "H4": -0.62, "Cl5": -0.71}, "work_function_eV": {"the_layer_alone": 4.95, "with_it": 4.2}, "moment_of_the_cell_μB": {"the_layer_alone": 10.81, "with_it": 10.08}, "wavenumbers_cm-1": "14 40 46 86 129 144 170 455 498 521 616 765 827 2075 2185", "structure_Å": "Cl1 0.00 0.00 4.66; Si2 -0.66 1.96 4.88; H3 -0.08 2.85 3.84; H4 -0.38 2.31 6.30; Cl5 -2.74 1.98 4.68; Ni(l) -0.07 -0.59 2.39; Ni(l) -2.79 1.91 2.36"}}, "notes": ["SiH2Cl2* is bound differently on the clean face (Si to 2 Ni; H to 1 Ni (×2)), so the two faces' values are of unlike states.", "SiH2Cl2* is taken as it lands from the gas, with no full bond from its Si to the slab. A form with one may be much lower, and may be the one in which it lands on another face.", "Past the top further bonds part, to give SiH* + 2 Cl* + H*, so the path doesn't end at the equation's products.", "The two faces' tops are bound in unlike ways, so their difference includes a change of path."], "doubts": ["Some of these results are doubtful; see the notes after them."], "notes_on_the_results": {"doubts": ["SiH2Cl2* has a moment in r²SCAN+rVV10 that differs from rev-vdW-DF2's by over 2 μB, so that energy may include the slab's own magnetism.", "In rev-vdW-DF2 1 of 5 starts of SiH2Cl2* didn't stay as they were. The lowest of those became SiHCl2* + H*, 1.14 eV below the given state, which may be short-lived.", "On PET-MAD 98 of 112 starts of SiH2Cl2* broke up, so it may split as it lands. Its state is only the lowest that stayed whole.", "On PET-MAD 42 of 112 starts of SiH2Cl2* on the clean face broke up, so it may split as it lands. Its state is only the lowest that stayed whole.", "Cl* has a moment in r²SCAN+rVV10 that differs from rev-vdW-DF2's by over 2 μB, so that energy may include the slab's own magnetism.", "SiH2Cl* has a moment in r²SCAN+rVV10 that differs from rev-vdW-DF2's by over 2 μB, so that energy may include the slab's own magnetism.", "The top has a moment in r²SCAN+rVV10 that differs from rev-vdW-DF2's by over 2 μB, so that energy may include the slab's own magnetism.", "The layer alone has a moment in r²SCAN+rVV10 that differs from rev-vdW-DF2's by over 2 μB, so that energy may include the slab's own magnetism."]}, "run_times": ["a search for a fragment's layers with the learned potential PET-MAD (97 atoms): 2,556 s on 16 vCPUs (AMD EPYC).", "anneals by molecular dynamics, and relaxations with a learned potential, and not DFT (96 atoms): 114 s on one shared H100.", "relaxations with a learned potential, and not DFT (96 atoms): 1 s on one shared H100.", "rev-vdW-DF2 relaxation of a slab in our DFT code, 4 runs (96 atoms): 242 to 462 s each on 16 vCPUs (AMD EPYC).", "rev-vdW-DF2 single point on a slab in our DFT code, with a search for lower electronic states, 3 runs (96 atoms): 281 to 377 s each on 16 vCPUs (AMD EPYC, Intel Xeon).", "a search for a fragment's poses with the learned potential PET-MAD (101 atoms): 1,524 s on 16 vCPUs (Intel Xeon).", "a search for a step's saddles with the learned potential PET-MAD (101 atoms): 2,912 s on 16 vCPUs (AMD EPYC).", "rev-vdW-DF2 search for a saddle and its ends in our DFT code, with the learned potential PET-MAD choosing the steps (101 atoms): 13,439 s on 16 vCPUs (Intel Xeon).", "r²SCAN+rVV10 single point on a slab in our DFT code, with a search for lower electronic states (96 atoms): 3,176 s on 16 vCPUs (Intel Xeon).", "optB88-vdW single point on a slab in our DFT code, with a search for lower electronic states (96 atoms): 814 s on 16 vCPUs (Intel Xeon).", "RPBE single point on a slab in our DFT code, with a search for lower electronic states (96 atoms): 301 s on 16 vCPUs (Intel Xeon).", "rev-vdW-DF2 single point on a slab in our DFT code, with a search for lower electronic states (101 atoms): 247 s on 32 vCPUs (Intel Xeon).", "r²SCAN+rVV10 single point on a slab in our DFT code, with a search for lower electronic states (101 atoms): 1,030 s on 32 vCPUs (Intel Xeon).", "optB88-vdW single point on a slab in our DFT code, with a search for lower electronic states (101 atoms): 228 s on 32 vCPUs (Intel Xeon).", "RPBE single point on a slab in our DFT code, with a search for lower electronic states (101 atoms): 265 s on 32 vCPUs (Intel Xeon).", "rev-vdW-DF2 force constants of an adsorbate by finite differences in our DFT code (101 atoms): 891 s on 16 vCPUs (AMD EPYC)."]}